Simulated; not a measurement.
{"formula": "HfIrPdZn", "space_group": "I-4m2", "property": "relaxed structure and formation energy", "method": {"name": "r²SCAN", "program": "dft", "known_error": "On alloys and other crystals with few anions or none in our tests, it missed measured formation enthalpies by 0.05 eV per atom and volumes by 1.5% on average. Its competing phases and elements may have used any of our builds. Put on one zero, their energies agreed within 0.13 meV per atom in nine of ten, but about one magnetic run in fifty ended in another state."}, "notes": ["A learned potential took the relaxation's first steps, and DFT finished it. No distortion of lower symmetry was looked for, except any that an order of spins or orbitals brings, so the crystal may be unstable against one.", "The values with spin–orbit coupling rest on a further run, with no atom moved. All the others leave it out.", "The hull is built from a list of measured and predicted phases of these elements, in the same method. Most of those were relaxed by a learned potential and then loosely by DFT, which in a few left the potential's cell as it was.", "In our tests the cohesive energies of 22 transition metals missed by 0.4 eV per atom on average, and a compound carries its elements' errors in proportion.", "The states at the Fermi level are averaged over about 0.1 eV.", "Our list of phases has no other structure of this formula, so none was compared."], "values": {"formation_energy_eV_per_atom": -0.771, "energy_above_hull_meV_per_atom": 54, "cohesive_energy_eV_per_atom": 5.54, "band_gap_eV": 0.0, "states_at_fermi_level_per_eV_per_atom": 0.27, "unenhanced_sommerfeld_coefficient_mJ_per_K2_per_mol_of_atoms": 0.63, "density_g_per_cm3": 14.43, "volume_Å3_per_atom": 15.6, "magnetic_order": "none", "formation_energy_with_spin_orbit_eV_per_atom": -0.766, "band_gap_with_spin_orbit_eV": 0.0, "states_at_fermi_level_with_spin_orbit_per_eV_per_atom": 0.27, "dimensions_of_bonding": 3, "is_polar": false, "nearest_neighbours_Å": {"Hf–Ir": 2.75, "Hf–Pd": 2.75, "Ir–Zn": 2.75}, "neighbours": {"Hf": "4 Ir at 2.75 Å, 4 Pd at 2.75 Å and 4 Zn at 2.95 Å [cuboctahedron]", "Ir": "4 Hf at 2.75 Å, 4 Zn at 2.75 Å and 4 Pd at 2.95 Å [cuboctahedron]", "Pd": "4 Hf at 2.75 Å, 4 Zn at 2.75 Å and 4 Ir at 2.95 Å [cuboctahedron]", "Zn": "4 Ir at 2.75 Å, 4 Pd at 2.75 Å and 4 Hf at 2.95 Å [cuboctahedron]"}, "lowest_mixture_of_other_formulas": [{"formula": "HfIr", "space_group": "Cmcm", "share_of_atoms": 0.5, "formation_energy_eV_per_atom": -1.053, "structure_is_by_analogy": true}, {"formula": "PdZn", "space_group": "P4/mmm", "share_of_atoms": 0.5, "formation_energy_eV_per_atom": -0.596, "structure_is_from": "the Materials Project"}], "energy_above_that_mixture_meV_per_atom": 54}, "structure": {"cell": {"a": 4.165, "c": 7.196}, "sites": [["Hf", "2a", 0, 0, 0], ["Ir", "2c", 0, 0.5, 0.25], ["Pd", "2d", 0, 0.5, 0.75], ["Zn", "2b", 0, 0, 0.5]], "relaxed_in": "r²SCAN", "before_relaxation": {"source": "a calculated one from the Alexandria database", "space_group": "I-4m2", "cell": {"a": 4.205, "c": 7.224}, "sites": [["Hf", "2a", 0, 0, 0], ["Ir", "2c", 0, 0.5, 0.25], ["Pd", "2d", 0, 0.5, 0.75], ["Zn", "2b", 0, 0, 0.5]]}}, "notes_on_the_results": {"notes": ["The formation energy is relative to hcp Hf, fcc Ir, fcc Pd (ferromagnetic in r²SCAN, unlike the real metal; the moments lower that metal by about 10 meV per Pd atom) and hcp Zn.", "No lower state came from starting with parallel spins."]}, "run_times": {"relaxation_and_ground_state": ["The learned potential PET-MAD, first guess at the structure, which DFT may not use (4 atoms): 12 s on 4 vCPUs (AMD EPYC).", "r²SCAN single point, 4 runs (4 atoms): from 8 s (144 k-points, spin-polarised) to 12 s (600 k-points, spin-polarised, light settings) on 4 vCPUs (AMD EPYC), summing to 41 s.", "r²SCAN relaxation (4 atoms, 600 k-points, 5 steps): 14 s on 4 vCPUs (AMD EPYC).", "r²SCAN relaxation (4 atoms, 3,456 k-points, 5 steps): 17 s on 16 vCPUs (AMD EPYC).", "r²SCAN single point with band energies (4 atoms, 800 k-points, bands at 301 k-points): 28 s on 4 vCPUs (AMD EPYC).", "r²SCAN single point with density of states (4 atoms, 14×14×14 k-mesh): 26 s on 4 vCPUs (AMD EPYC).", "r²SCAN+SOC single point with density of states (4 atoms, 14×14×14 k-mesh): 26 s on 16 vCPUs (AMD EPYC).", "Together these used 20 vCPU-minutes."]}}